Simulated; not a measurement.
{"material": "amorphous SiO₂/largely crystalline HfO₂ with an oxide layer of 50% Lu and 50% Y", "family": "dipole layers between amorphous silica and largely crystalline hafnia", "design": {"dopant": "Lu", "codopant": "Y", "share": 50}, "added_cations_1e14_per_cm2": {"Lu": 3.63, "Y": 3.63}, "method": "Learned potentials made this structure. NEP89 quenched the two films, and PET-MAD relaxed them, and then, with every mass set to 25 u, melted the middle of the stack at 5000 K, held it at 3200 K for 4.5 ps, cooled it to 1400 K in 9 ps and then to 100 K, and relaxed it. r²SCAN at 500 eV (PAW, Γ point, dipole correction) then relaxed it for up to 12 steps, towards 0.12 eV/Å. Atoms tagged 0 stayed where the potentials put them, and those tagged 2 moved as one body. The undoped stacks' and crystalline oxides' values were calculated beforehand in the DFT code, with the same PAW files. A threshold shift is the vacuum step of a blank, which is the same stack with a layer of HfO₂, less this stack's.", "check_against_measurements": "This method missed its check: for six elements, differences between mean shifts were 0.32 V off, where 0.25 was allowed and predicting no change gives 0.44. That supports a large change's direction, and not its size. The other quantities are unchecked. No measured shift was compared for Lu. Measured with Y alone, in other stacks: −0.14 V for 0.1 nm of its oxide, and −0.22 V for 0.7 nm (Zheng et al., IEEE Transactions on Electron Devices, 2022).", "limits": "There is no silicon channel, gate metal or fixed charge, and the layer was put at the interface by hand. The potentials have no explicit long-range electrostatics. PET-MAD's energies favour large dipoles more than r²SCAN's do, so it probably exaggerates differences between layers. The slab's free faces can set its gap. The melt's height is fixed by an assumed volume for each oxide, which the added thickness mostly repeats.", "note": "This is one small glass. Its step scatters from glass to glass by 0.6 to 1.2 V, depending on the layer, so only the mean of many is a prediction. A state's shares are as the DFT code divides it among the atoms, and another division would give other shares.", "zero_of_the_shifts": "The blank only adds HfO₂ to HfO₂, which should shift nothing, yet its vacuum step lies 0.26 ± 0.05 V from that of the stack with no layer, for an unknown cause. So the zero of these shifts is unsure by about that much, and those from the blank were mostly more negative than the measured ones.", "threshold_shift_of_all_cells_V": {"mean": -0.373, "standard_error": 0.077, "cells": 128, "mean_from_the_stack_with_no_layer": -0.108}, "r2SCAN": {"vacuum_step_hafnia_less_silica_eV": -0.843, "slab_gap_eV": 4.486, "highest_filled_state_shares": {"Si": 0.0, "O": 0.92, "Hf": 0.03, "Lu": 0.04, "Y": 0.01}, "lowest_empty_state_shares": {"Si": 0.0, "O": 0.4, "Hf": 0.6, "Lu": 0.0, "Y": 0.0}, "threshold_shift_V": -1.09, "largest_force_left_eV_per_angstrom": 0.282, "dopants": {"Lu": {"effective_coordination_number": 4.96, "oxygen_bond_angstrom": 2.178, "share_of_its_oxygens_on_Si": 0.35, "share_of_its_oxygens_on_Hf": 0.65}, "Y": {"effective_coordination_number": 5.65, "oxygen_bond_angstrom": 2.257, "share_of_its_oxygens_on_Si": 0.22, "share_of_its_oxygens_on_Hf": 0.83}}, "Si_O_Si_bridges": 42, "oxygens_on_one_Si": 12, "O_O_bonds": 0}, "structure_from_the_learned_potentials": {"cell_angstrom": [10.5, 10.5, 29.0], "elements": "Si O O O O Si Si O O O Si O Si O O Si Si O Si Si O O O O O O O Si O O Si O O O O O O O Si O Si Si O O Si O Si O O O O Si O O O O Si O O O Si O O Si O O Si O O Si Si Si O Hf Hf O O O O O O O O Hf O Hf O O O O O Hf O Hf O Hf O O O O O Hf Hf O O Hf Hf O O O O O Hf Hf O O O O Hf Hf O O O O Hf Hf O O O O Hf Hf O O Hf Hf O Hf Hf O O O Hf O Lu O O O O O O Lu O Y O Y O O Lu Lu Y O Y O", "tags": "00000101101101110010101010110010110000110110010101101101111000011010010022122212111111222121212112212111221211122211112212211211122222211221221111111111111111111111", "positions_angstrom": [[2.89, 8.423, 5.914], [7.888, 6.806, 6.262], [8.286, 2.009, 7.241], [9.665, 8.575, 5.766], [4.387, 8.602, 5.339], [0.348, 3.874, 11.661], [6.776, 9.222, 8.796], [4.114, 3.319, 9.996], [3.663, 7.489, 14.381], [8.072, 8.752, 7.932], [2.908, 0.922, 15.035], [2.704, 5.026, 14.278], [1.938, 3.24, 6.981], [7.273, 0.022, 9.596], [7.775, 5.893, 10.976], [9.168, 6.102, 10.145], [1.843, 8.073, 8.455], [3.144, 2.26, 6.502], [10.272, 8.915, 11.734], [1.388, 6.0, 6.456], [6.025, 1.99, 10.7], [4.971, 0.527, 5.749], [4.085, 10.371, 14.593], [1.742, 9.541, 5.557], [10.252, 5.019, 10.67], [8.966, 5.626, 8.451], [9.727, 7.626, 10.74], [6.766, 5.852, 12.288], [0.643, 9.047, 7.914], [0.4, 2.81, 6.677], [0.373, 1.17, 10.244], [2.182, 4.626, 6.218], [4.032, 8.53, 11.686], [0.118, 4.109, 13.202], [7.006, 9.18, 5.504], [5.868, 2.868, 6.193], [1.496, 6.551, 7.988], [10.315, 5.756, 6.158], [2.533, 7.934, 11.526], [6.13, 8.172, 9.872], [8.16, 8.385, 6.338], [6.92, 0.683, 11.04], [8.094, 1.128, 11.953], [10.125, 0.452, 6.286], [8.85, 5.644, 6.827], [2.02, 1.432, 10.161], [0.329, 9.528, 6.376], [2.212, 8.016, 9.975], [4.987, 1.571, 8.253], [10.345, 2.408, 11.15], [2.472, 6.494, 12.257], [9.874, 1.693, 7.258], [10.427, 10.225, 10.768], [5.996, 10.025, 11.778], [2.157, 7.042, 5.479], [6.248, 7.502, 12.484], [5.624, 8.511, 11.358], [2.011, 3.798, 11.29], [9.574, 9.294, 13.143], [5.635, 9.435, 7.669], [4.702, 1.822, 6.66], [6.578, 3.609, 8.555], [3.113, 8.473, 7.531], [2.446, 6.587, 13.911], [1.494, 0.161, 15.088], [1.97, 3.516, 8.566], [2.531, 2.974, 9.961], [10.328, 1.296, 8.743], [8.047, 4.34, 6.363], [5.48, 2.67, 9.355], [7.188, 3.207, 7.085], [5.518, 9.542, 6.056], [3.608, 1.902, 21.833], [0.108, 0.432, 23.227], [8.68, 6.467, 17.351], [7.104, 1.901, 21.838], [5.353, 4.389, 23.603], [5.359, 6.83, 23.654], [5.296, 8.434, 19.872], [5.36, 9.638, 23.6], [1.898, 3.249, 19.884], [7.434, 5.411, 13.689], [6.725, 5.812, 16.918], [3.557, 9.769, 19.529], [9.174, 0.439, 18.907], [0.003, 4.522, 19.454], [0.105, 4.43, 21.646], [0.102, 7.153, 21.841], [0.113, 9.681, 21.642], [9.011, 8.55, 20.046], [1.861, 9.636, 23.597], [1.86, 7.192, 18.316], [3.605, 4.43, 21.648], [3.697, 4.685, 19.584], [0.106, 1.904, 21.84], [7.082, 4.308, 19.502], [1.834, 8.445, 19.996], [3.606, 7.151, 21.844], [8.854, 4.389, 23.602], [1.663, 3.566, 16.334], [7.11, 7.149, 21.835], [1.91, 2.292, 18.025], [7.555, 9.283, 16.252], [1.898, 5.747, 19.73], [1.86, 1.577, 23.65], [3.609, 0.431, 23.225], [5.138, 8.84, 14.306], [8.852, 6.834, 23.661], [6.961, 0.37, 17.374], [8.67, 5.627, 19.212], [8.806, 3.288, 20.058], [3.612, 9.676, 21.643], [7.106, 5.683, 23.23], [8.854, 3.019, 22.129], [0.274, 5.936, 17.769], [7.299, 8.118, 18.021], [3.707, 3.374, 18.05], [0.534, 8.665, 17.675], [7.105, 0.434, 23.229], [8.856, 8.269, 22.126], [9.024, 4.922, 16.077], [1.854, 4.386, 23.602], [8.86, 9.642, 23.594], [5.654, 8.313, 16.104], [7.163, 4.343, 15.373], [1.856, 8.267, 22.126], [1.881, 0.467, 19.009], [5.039, 0.521, 19.298], [5.346, 3.275, 20.035], [5.354, 1.582, 23.656], [5.355, 3.021, 22.128], [5.359, 8.267, 22.127], [1.85, 6.828, 23.656], [7.107, 9.679, 21.645], [0.101, 5.682, 23.232], [5.342, 7.303, 18.032], [0.005, 2.973, 18.119], [1.857, 3.019, 22.126], [3.603, 5.681, 23.233], [7.037, 3.212, 17.75], [8.854, 1.582, 23.655], [7.107, 4.427, 21.647], [0.06, 9.665, 19.424], [3.053, 2.166, 14.011], [3.565, 4.433, 16.172], [3.536, 6.013, 17.632], [8.019, 2.51, 15.126], [3.555, 8.479, 17.982], [5.456, 4.992, 12.023], [9.208, 0.023, 15.859], [5.227, 3.838, 15.025], [0.237, 9.007, 15.312], [1.341, 8.722, 12.251], [8.764, 1.846, 17.26], [5.471, 5.747, 19.381], [7.204, 9.842, 19.468], [6.938, 9.874, 14.427], [3.318, 1.365, 16.597], [0.406, 4.786, 15.154], [8.498, 0.745, 13.919], [3.94, 3.756, 12.919], [8.946, 7.855, 15.919], [5.308, 1.808, 17.673], [1.071, 6.925, 14.711]]}, "structure_after_r2SCAN": {"cell_angstrom": [10.5, 10.5, 29.0], "elements": "Si O O O O Si Si O O O Si O Si O O Si Si O Si Si O O O O O O O Si O O Si O O O O O O O Si O Si Si O O Si O Si O O O O Si O O O O Si O O O Si O O Si O O Si O O Si Si Si O Hf Hf O O O O O O O O Hf O Hf O O O O O Hf O Hf O Hf O O O O O Hf Hf O O Hf Hf O O O O O Hf Hf O O O O Hf Hf O O O O Hf Hf O O O O Hf Hf O O Hf Hf O Hf Hf O O O Hf O Lu O O O O O O Lu O Y O Y O O Lu Lu Y O Y O", "tags": "00000101101101110010101010110010110000110110010101101101111000011010010022122212111111222121212112212111221211122211112212211211122222211221221111111111111111111111", "positions_angstrom": [[2.89, 8.423, 5.914], [7.888, 6.806, 6.262], [8.286, 2.009, 7.241], [9.665, 8.575, 5.766], [4.387, 8.602, 5.339], [0.431, 3.76, 11.642], [6.776, 9.222, 8.796], [4.136, 3.322, 9.961], [4.33, 6.657, 14.201], [8.072, 8.752, 7.932], [3.237, 0.459, 14.895], [3.006, 4.487, 13.953], [1.938, 3.24, 6.981], [7.236, 0.064, 9.533], [7.902, 5.849, 10.915], [9.284, 5.994, 10.089], [1.843, 8.073, 8.455], [3.144, 2.26, 6.502], [10.42, 8.751, 11.581], [1.388, 6.0, 6.456], [5.946, 1.944, 10.738], [4.971, 0.527, 5.749], [3.915, 9.543, 14.406], [1.742, 9.541, 5.557], [10.318, 4.853, 10.594], [8.966, 5.626, 8.451], [9.924, 7.495, 10.574], [6.901, 5.706, 12.205], [0.643, 9.047, 7.914], [0.4, 2.81, 6.677], [0.471, 1.086, 10.198], [2.182, 4.626, 6.218], [4.141, 8.39, 11.662], [0.192, 4.042, 13.165], [7.006, 9.18, 5.504], [5.868, 2.868, 6.193], [1.496, 6.551, 7.988], [10.315, 5.756, 6.158], [2.642, 7.806, 11.502], [6.202, 8.114, 9.827], [8.16, 8.385, 6.338], [6.914, 0.65, 11.005], [8.126, 1.124, 11.846], [10.125, 0.452, 6.286], [8.85, 5.644, 6.827], [2.108, 1.368, 10.046], [0.329, 9.528, 6.376], [2.277, 8.0, 9.962], [4.987, 1.571, 8.253], [10.455, 2.253, 11.192], [2.659, 6.334, 12.14], [9.874, 1.693, 7.258], [10.626, 10.092, 10.664], [6.07, 9.94, 11.728], [2.157, 7.042, 5.479], [6.381, 7.378, 12.402], [5.716, 8.416, 11.319], [2.069, 3.69, 11.276], [9.613, 9.064, 12.917], [5.635, 9.435, 7.669], [4.702, 1.822, 6.66], [6.578, 3.609, 8.555], [3.113, 8.473, 7.531], [2.917, 6.095, 13.744], [1.708, 0.085, 15.321], [1.97, 3.516, 8.566], [2.559, 2.939, 9.928], [10.328, 1.296, 8.743], [8.047, 4.34, 6.363], [5.493, 2.662, 9.35], [7.188, 3.207, 7.085], [5.518, 9.542, 6.056], [4.06, 1.281, 21.49], [0.559, -0.19, 22.883], [9.112, 6.061, 17.111], [7.556, 1.28, 21.494], [5.805, 3.768, 23.26], [5.811, 6.209, 23.311], [5.727, 7.84, 19.564], [5.812, 9.017, 23.256], [2.311, 2.666, 19.54], [7.612, 5.246, 13.57], [7.116, 5.352, 16.714], [3.992, 9.21, 19.21], [9.644, -0.089, 18.615], [0.439, 3.947, 19.126], [0.557, 3.808, 21.303], [0.554, 6.532, 21.498], [0.565, 9.059, 21.299], [9.486, 7.963, 19.691], [2.312, 9.014, 23.254], [2.3, 6.66, 17.954], [4.057, 3.809, 21.304], [4.096, 4.156, 19.27], [0.558, 1.283, 21.497], [7.526, 3.826, 19.187], [2.277, 7.861, 19.655], [4.058, 6.529, 21.5], [9.306, 3.768, 23.258], [2.158, 3.04, 16.015], [7.562, 6.528, 21.491], [2.34, 1.723, 17.645], [7.911, 8.837, 15.992], [2.298, 5.191, 19.369], [2.312, 0.956, 23.306], [4.06, -0.19, 22.881], [5.382, 8.346, 14.208], [9.304, 6.212, 23.318], [7.386, -0.098, 17.169], [9.145, 5.098, 18.91], [9.25, 2.722, 19.699], [4.064, 9.054, 21.299], [7.558, 5.062, 22.887], [9.306, 2.398, 21.785], [0.711, 5.429, 17.365], [7.741, 7.636, 17.736], [4.104, 2.868, 17.742], [0.972, 8.172, 17.349], [7.557, -0.188, 22.885], [9.307, 7.648, 21.782], [9.372, 4.542, 15.814], [2.305, 3.764, 23.259], [9.312, 9.021, 23.25], [6.039, 7.835, 15.939], [7.537, 3.964, 15.14], [2.307, 7.645, 21.782], [2.351, -0.091, 18.695], [5.513, -0.084, 19.108], [5.826, 2.661, 19.663], [5.806, 0.961, 23.313], [5.807, 2.4, 21.785], [5.811, 7.646, 21.784], [2.302, 6.207, 23.312], [7.558, 9.058, 21.302], [0.553, 5.06, 22.888], [5.766, 6.762, 17.773], [0.447, 2.469, 17.745], [2.309, 2.398, 21.783], [4.055, 5.06, 22.89], [7.46, 2.775, 17.431], [9.306, 0.961, 23.312], [7.559, 3.806, 21.303], [0.514, 9.135, 19.128], [3.537, 1.569, 13.758], [4.029, 3.931, 15.853], [3.995, 5.477, 17.365], [8.39, 2.14, 14.918], [3.976, 7.945, 17.652], [5.626, 4.826, 11.867], [9.517, -0.401, 15.574], [5.641, 3.384, 14.63], [0.656, 8.675, 15.192], [1.436, 8.553, 12.264], [9.173, 1.373, 16.988], [5.888, 5.18, 19.137], [7.668, 9.319, 19.174], [7.062, 9.566, 14.297], [3.935, 0.872, 16.342], [0.85, 4.449, 15.12], [8.652, 0.39, 13.708], [4.413, 3.227, 12.687], [9.371, 7.456, 15.648], [5.762, 1.362, 17.62], [1.688, 6.585, 14.704]]}, "run_times": ["melt and quench of 2 cells with the learned potential PET-MAD, 64 runs (164 atoms): 2,047 to 5,212 s each on 4 vCPUs (AMD EPYC, Intel Xeon).", "r²SCAN relaxation, 128 runs (164 atoms): 135 to 1,045 s each on 16 vCPUs (AMD EPYC, Intel Xeon).", "HSE06 single point, 4 runs (164 atoms): 810 to 1,024 s each on 16 vCPUs (Intel Xeon)."]}